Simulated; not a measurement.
{"case": "Bi in place of Si at the interface of PtSi(001) on Si(001)", "method": "The results below are calculated by density functional theory, and not measured. Each follows the name of its functional. The learned potential PET-MAD relaxed 320 starting structures. From its lowest and displacements of the best, r²SCAN in our DFT code (PAW, 500 eV, Gaussian smearing of 0.1 eV) relaxed 28 to 0.02 eV/Å on a shifted 2×2 k-mesh, and gave the listed sites' values on 4×4. The slab has a dipole correction. Its two ends are held, at the distance that PET-MAD's relaxation or else the clean cell gave, unless r²SCAN's stress across it was over 0.3 GPa and so reset that. HSE06, also in our DFT code, ran on the whole cell at r²SCAN's structures. Its value is its difference from r²SCAN on 2×2, added to r²SCAN's. Taking that on 2×2 with another shift instead moves the energies and shifts that are given by up to 0.03 eV. For 1 of HSE06's sites our DFT code warned that a state with a gap or unpaired electrons might lie lower, which wasn't pursued. Band edges are the bulk crystal's in the same functional, placed in the cell by the potential at its atoms. A site has spin only where a moment is given. Nothing has spin–orbit coupling.", "check_against_measurements": "This method failed its check against measurements: r²SCAN missed 14 segregation and partition energies at silicides and germanides by 0.46 eV (root mean square), against 0.28 eV for guessing zero, though nearly all of those rest on one study each and about half weren't at equilibrium. Its shifts at the lowest site missed 22 measured changes in the effective barrier, mostly at unknown densities of dopant, by 0.26 eV, against 0.29 eV for guessing no change, and had the right sign for only 11 of the 15 that were 0.1 eV or more. No measurement tested the segregation energy from the semiconductor's interior, which site is lowest, the barriers themselves, or any value in HSE06 or at the lower density.", "numerical_checks": "In 24 cases at contacts, r²SCAN single points in VASP came within 0.08 eV of our DFT code's for one segregation energy each and any shift, and a finer k-mesh moved those by up to 0.04 eV. A longer search found no lower site for that energy but for a form of Se in Si that only a dense sheet can take. A slab thinner by a fifth moved four dopants' energies at one contact by up to 0.07 eV from the semiconductor's interior and 0.13 eV from the metal's.", "limits": "This is one ordered interface at 0 K, with one dopant atom in each cell. It has no steps, dislocations, vacancies, clusters or second phases, which can dominate a real sample, and nothing tests whether so much of the dopant would dissolve.", "interface": "Calculated figures here are r²SCAN's, unless another method is named. PtSi (MnP type, space group Pnma, with a = 5.61, b = 3.61 and c = 5.95 Å before straining) is laid with its (001) face on Si(001), and its [0 1 0] direction along the semiconductor's [1 0 0]. The semiconductor has r²SCAN's own lattice, and the contact is strained to fit it, by +0.5% along that direction and −3.0% across it. That leaves it under a mean compression of 2.9 GPa, which a relaxed film lacks. That stress raises a dopant's energy inside the contact by about 0.09 eV for each 5 Å³ that it adds, and does the opposite for one that shrinks the crystal. This orientation was picked because it fits a small cell, and needn't be the one in which a real film grows. Inside the contact, atoms have relaxed 0.07 Å (root mean square) off the strained crystal's sites. The Si ends in a plane of 8 Si, with 2 bonds between those atoms. The next plane has 2 Si, and the one over it 6 Si. The bonds from the semiconductor to the contact, up to 1.2 times the sum of the covalent radii, are 10 Si–Si of 2.32 to 2.49 Å and 2 Si–Pt of 2.44 Å. The contact lacks 1 Pt, whose site 2.6 Å over the boundary is empty. The slab has 29 Å of the semiconductor under 15 Å of the contact. The contact's far face is held on the strained crystal's sites, and is bare. Hydrogen closes every bond of the semiconductor's far face. The learned potential PET-MAD searched over where each crystal ends and how the two lie, with single atoms of Pt and Si added or removed, and r²SCAN relaxed 10 of its lowest structures. The lowest of those was taken. Short anneals with that potential then found no lower arrangement of the same atoms. The search may have missed a lower structure, and kept only abrupt ones, so any mixing or further reaction of the two crystals is left out. The structure wasn't compared with a measured one.", "definitions": "The segregation energy is that of the cell with Bi on the lowest site found at the interface, less that with it on the lowest found in one side's interior, both in place of Si. It is negative where the dopant prefers the interface, which reaches from about 3.7 Å under the boundary to 3.6 Å over it. The boundary is the height at which Si, below, meets PtSi. The energies in sites count from that lowest site at the interface. Every cell is neutral and has one dopant, so in an interior too the dopants form a sheet. Its carriers can pass to the other side, 1 to 2 nm away, so that reference isn't a bulk crystal's at a set Fermi level. The shift is the doped cell's barrier for electrons less the clean cell's, from the electrostatic potential at the deep atoms of each side, so that it includes any band bending in the first 1 to 2 nm. The barrier for holes changes by as much the other way. A barrier lies between the Fermi level and a band edge of bulk Si, and is negative where the Fermi level is in that band. Bi was also tried in place of Pt or as an interstitial, with DFT only where the potential put that near the lowest. Sites that replace different atoms are compared at the chemical potentials that the crystals Si and PtSi set.", "warnings": ["There is no value at a lower density, so how far the results are from a lone dopant's is untested.", "Some of these results are doubtful; see the notes after them."], "dopant_density_in_1e14_per_cm2": 0.84, "segregation_energy_eV": {"from the interior of Si": {"r2SCAN": -1.38, "HSE06": -1.38}, "from the interior of PtSi": {"r2SCAN": -2.18, "HSE06": -2.23}}, "electron_barrier_shift_eV": {"r2SCAN": -0.17, "HSE06": -0.24}, "lowest_site_at_the_interface": {"relaxed_in": "r2SCAN", "place": "the first atomic layer of Si", "sort": "in place of Si", "height_over_the_boundary_A": -0.4, "neighbours": "4 Si at 2.72 to 2.96 Å and 2 Pt at 3.01 to 3.24 Å", "replaces_atom": 192}, "partition_energy_eV": {"inside PtSi less inside Si": {"r2SCAN": 0.8, "HSE06": 0.85}}, "barriers_eV": {"r2SCAN": {"clean": {"for electrons": 0.75, "for holes": 0.03}, "doped": {"for electrons": 0.58, "for holes": 0.2}}, "HSE06": {"clean": {"for electrons": 1.0, "for holes": 0.15}, "doped": {"for electrons": 0.76, "for holes": 0.39}}}, "sites": [{"relaxed_in": "r2SCAN", "place": "the interior of Si", "sort": "in place of Si", "height_over_the_boundary_A": -15.6, "neighbours": "4 Si at 2.63 Å", "replaces_atom": 83, "counts_as_the_interface": false, "energy_eV": {"r2SCAN": 1.38, "HSE06": 1.38}, "raises_the_upper_ends_levels_against_the_lowers_by_eV": {"r2SCAN": 0.84}}, {"relaxed_in": "r2SCAN", "place": "the seventh atomic layer of Si", "sort": "in place of Si", "height_over_the_boundary_A": -8.8, "neighbours": "4 Si at 2.62 to 2.63 Å", "replaces_atom": 97, "counts_as_the_interface": false, "energy_eV": {"r2SCAN": 1.16}, "raises_the_upper_ends_levels_against_the_lowers_by_eV": {"r2SCAN": 0.79}}, {"relaxed_in": "r2SCAN", "place": "the third atomic layer of Si", "sort": "in place of Si", "height_over_the_boundary_A": -3.2, "neighbours": "4 Si at 2.65 to 2.70 Å", "replaces_atom": 180, "counts_as_the_interface": true, "energy_eV": {"r2SCAN": 0.56, "HSE06": 0.46}, "electron_barrier_shift_eV": {"r2SCAN": -0.38, "HSE06": -0.47}}, {"relaxed_in": "r2SCAN", "place": "the first atomic layer of Si", "sort": "in place of Si", "height_over_the_boundary_A": -0.7, "neighbours": "3 Si at 2.65 to 2.74 Å and 1 Pt at 2.73 Å", "replaces_atom": 172, "counts_as_the_interface": true, "energy_eV": {"r2SCAN": 0.23}, "electron_barrier_shift_eV": {"r2SCAN": -0.22}}, {"relaxed_in": "r2SCAN", "place": "the first atomic layer of Si", "sort": "in place of Si", "height_over_the_boundary_A": -0.7, "neighbours": "3 Si at 2.65 to 2.73 Å and 1 Pt at 2.73 Å", "replaces_atom": 162, "counts_as_the_interface": true, "energy_eV": {"r2SCAN": 0.19}, "electron_barrier_shift_eV": {"r2SCAN": -0.17}}, {"relaxed_in": "r2SCAN", "place": "the first atomic layer of Si", "sort": "in place of Si", "height_over_the_boundary_A": -0.5, "neighbours": "4 Si at 2.64 to 3.00 Å and 2 Pt at 3.03 to 3.46 Å", "replaces_atom": 182, "counts_as_the_interface": true, "energy_eV": {"r2SCAN": 0.09, "HSE06": 0.14}, "electron_barrier_shift_eV": {"r2SCAN": -0.1, "HSE06": -0.15}}, {"relaxed_in": "r2SCAN", "place": "the first atomic layer of Si", "sort": "in place of Si", "height_over_the_boundary_A": -0.4, "neighbours": "4 Si at 2.72 to 2.96 Å and 2 Pt at 3.01 to 3.24 Å", "replaces_atom": 192, "counts_as_the_interface": true, "energy_eV": {"r2SCAN": 0.0, "HSE06": 0.0}, "electron_barrier_shift_eV": {"r2SCAN": -0.17, "HSE06": -0.24}}, {"relaxed_in": "r2SCAN", "place": "the interior of PtSi", "sort": "in place of Si", "height_over_the_boundary_A": 7.1, "neighbours": "6 Pt at 2.72 to 2.90 Å and 1 Si at 2.83 Å", "replaces_atom": 282, "counts_as_the_interface": false, "energy_eV": {"r2SCAN": 2.18, "HSE06": 2.23}}], "change_in_an_electrons_potential_energy": {"about": "In r²SCAN, with the dopant on that lowest site: the median over the other atoms in slices of 4 Å, against the deep atoms of Si.", "height_over_the_boundary_A": [-29, -27, -22, -18, -14, -10, -6, -2, 2, 6, 10, 14], "eV": [0.0, 0.0, 0.0, 0.0, 0.0, -0.01, -0.01, -0.01, 0.13, 0.17, 0.17, 0.17]}, "structures": {"about": "Cartesian positions in Å, both relaxed in r²SCAN. The doped one has the lowest site at the interface, and began from PET-MAD's relaxed structure. Atoms count from 1.", "cell": [[7.6993, 7.6993, 0.0], [-7.6993, 7.6993, 0.0], [0.0, 0.0, 58.7705]], "boundary_z": 37.02, "held_atoms": [1, 2, 9, 10, 17, 18, 25, 26, 33, 34, 41, 42, 49, 50, 57, 58, 65, 66, 67, 68, 69, 70, 71, 72, 73, 74, 75, 76, 77, 78, 79, 80, 245, 246, 247, 248, 258, 259, 260, 261, 271, 272, 273, 274, 284, 285, 286, 287, 297, 298, 299, 300, 310, 311, 312, 313], "clean": ["Si 7.388 7.701 7.873", "Si 0.037 1.927 9.159", "Si -5.742 5.777 10.518", "Si -5.779 7.702 11.878", "Si 3.845 11.553 13.239", "Si -3.850 5.779 14.600", "Si -1.925 1.930 15.961", "Si -1.925 3.855 17.322", "Si -0.311 3.851 7.873", "Si 0.037 5.776 9.159", "Si -5.742 9.627 10.518", "Si 1.921 3.853 11.878", "Si -3.854 7.703 13.239", "Si -3.850 9.629 14.600", "Si -1.925 5.780 15.960", "Si -1.925 7.705 17.322", "Si 3.539 11.551 7.873", "Si -3.813 5.776 9.159", "Si -1.892 1.928 10.518", "Si -1.929 3.853 11.878", "Si 7.695 7.703 13.239", "Si -0.001 1.929 14.599", "Si -5.775 5.780 15.960", "Si -5.775 7.705 17.321", "Si -4.161 7.701 7.873", "Si -3.813 9.626 9.159", "Si -1.892 5.777 10.518", "Si -1.929 7.702 11.878", "Si -0.004 3.854 13.239", "Si 0.000 5.779 14.599", "Si 1.924 1.930 15.960", "Si 1.924 3.855 17.322", "Si 3.538 3.851 7.873", "Si 3.886 5.776 9.159", "Si -1.892 9.627 10.518", "Si -1.929 11.552 11.878", "Si -0.004 7.703 13.239", "Si -0.001 9.629 14.599", "Si 1.924 5.780 15.961", "Si 1.924 7.705 17.322", "Si 3.538 7.701 7.873", "Si 3.886 9.626 9.159", "Si -1.892 13.477 10.518", "Si 5.770 7.702 11.878", "Si -0.004 11.553 13.239", "Si -0.001 13.478 14.599", "Si 1.924 9.629 15.960", "Si 1.924 11.555 17.322", "Si -0.311 7.701 7.873", "Si 0.037 9.626 9.159", "Si 1.957 5.777 10.518", "Si 1.921 7.703 11.878", "Si 3.845 3.854 13.239", "Si 3.849 5.779 14.600", "Si -1.925 9.629 15.961", "Si -1.925 11.555 17.322", "Si -0.311 11.551 7.873", "Si 0.037 13.476 9.159", "Si 1.957 9.627 10.518", "Si 1.921 11.552 11.878", "Si 3.845 7.703 13.239", "Si 3.849 9.629 14.600", "Si 5.774 5.780 15.960", "Si 5.774 7.705 17.322", "H 5.915 7.701 7.670", "H -7.444 7.701 6.500", "H 0.256 3.851 6.500", "H -1.784 3.851 7.670", "H -3.594 3.851 6.500", "H 2.065 11.551 7.670", "H -3.594 7.701 6.500", "H -5.634 7.701 7.670", "H 2.065 3.851 7.670", "H -3.594 11.551 6.500", "H 4.105 7.701 6.500", "H 2.065 7.701 7.670", "H 0.256 7.701 6.500", "H -1.784 7.701 7.670", "H 0.256 11.551 6.500", "H -1.784 11.551 7.670", "Si 0.000 0.006 18.683", "Si 0.000 1.931 20.044", "Si -5.773 5.782 21.406", "Si -5.771 7.707 22.766", "Si -3.847 3.858 24.129", "Si -3.846 5.784 25.489", "Si -1.915 1.934 26.848", "Si -1.909 3.861 28.206", "Si 0.001 15.401 29.560", "Si 0.000 3.856 18.683", "Si 0.001 5.781 20.044", "Si 1.926 1.932 21.404", "Si 1.927 3.857 22.764", "Si -3.847 7.709 24.129", "Si -3.844 9.634 25.490", "Si -1.916 5.784 26.846", "Si -1.918 7.703 28.215", "Si 0.007 3.853 29.586", "Si -3.850 3.856 18.682", "Si -3.849 5.780 20.043", "Si -1.924 1.932 21.406", "Si -1.923 3.858 22.767", "Si 0.003 0.008 24.125", "Si 0.005 1.933 25.485", "Si -5.773 5.782 26.847", "Si -5.772 7.709 28.203", "Si 3.857 11.541 29.546", "Si -3.850 7.705 18.682", "Si -3.849 9.631 20.043", "Si -1.925 5.781 21.404", "Si -1.924 7.706 22.765", "Si 0.003 3.859 24.126", "Si 0.006 5.784 25.487", "Si 1.930 1.936 26.847", "Si 1.927 3.855 28.216", "Si -3.851 7.690 29.564", "Si 3.850 3.856 18.683", "Si 3.850 5.782 20.043", "Si -1.925 9.632 21.405", "Si -1.925 11.558 22.765", "Si 0.000 7.708 24.125", "Si -0.004 9.632 25.486", "Si 1.925 5.785 26.858", "Si 1.925 7.717 28.214", "Si 3.853 3.867 29.574", "Si 3.849 7.706 18.683", "Si 3.850 9.631 20.044", "Si 5.774 5.783 21.405", "Si 5.774 7.708 22.768", "Si -0.002 11.558 24.127", "Si 0.000 13.483 25.488", "Si 1.916 9.636 26.847", "Si 1.917 11.558 28.210", "Si 3.849 7.732 29.575", "Si 0.000 7.706 18.683", "Si 0.000 9.631 20.044", "Si 1.926 5.783 21.405", "Si 1.926 7.709 22.766", "Si 3.850 3.858 24.127", "Si 3.846 5.782 25.489", "Si -1.922 9.635 26.859", "Si -1.921 11.568 28.214", "Si 0.005 7.715 29.582", "Si 0.000 11.556 18.683", "Si 0.001 13.481 20.045", "Si 1.926 9.633 21.405", "Si 1.926 11.557 22.768", "Si 3.849 7.710 24.131", "Si 3.851 9.636 25.495", "Si 5.770 5.785 26.845", "Si 5.772 7.707 28.208", "Si -0.003 11.584 29.586", "Si -0.026 1.907 30.930", "Si 1.952 13.450 32.328", "Si -5.702 7.692 33.640", "Si -3.805 3.866 35.079", "Si -3.688 5.878 36.308", "Si 0.020 5.785 30.943", "Si -5.782 9.588 32.236", "Si 1.932 3.808 33.561", "Si -3.766 7.810 35.014", "Si -3.224 9.709 36.348", "Si -3.864 5.743 30.907", "Si 5.778 9.621 32.353", "Si -1.896 3.865 33.688", "Si -7.620 7.648 34.977", "Si 0.213 1.956 36.176", "Si -3.842 9.621 30.907", "Si -1.943 5.735 32.245", "Si -1.926 7.652 33.565", "Si 0.083 3.948 34.993", "Si 0.628 5.841 36.339", "Si 3.851 5.810 30.923", "Si -1.924 9.634 32.275", "Si -1.957 11.607 33.585", "Si -0.029 7.664 34.933", "Si -0.787 9.536 36.165", "Si 3.867 9.655 30.955", "Si 5.760 5.849 32.297", "Si 5.735 7.719 33.777", "Si -0.129 11.524 35.057", "Si -0.045 13.456 36.441", "Si 0.006 9.655 30.932", "Si 1.953 5.812 32.312", "Si 1.931 7.794 33.654", "Si 3.827 3.830 34.933", "Si 3.072 5.700 36.180", "Si 0.013 13.511 30.965", "Si 1.931 9.691 32.297", "Si 1.902 11.555 33.764", "Si 3.755 7.747 35.186", "Si 3.790 9.749 36.647", "Pt 0.093 6.270 38.673", "Pt 3.129 5.503 41.977", "Pt -2.775 11.153 42.594", "Pt 1.738 3.977 39.508", "Si 2.109 6.350 39.981", "Si 3.740 4.859 38.265", "Si -4.591 10.529 41.111", "Pt -3.806 10.092 38.690", "Pt -0.753 9.310 41.949", "Pt 1.087 7.320 42.585", "Pt -2.132 7.778 39.494", "Si -1.748 10.164 39.949", "Si -0.088 8.738 38.258", "Si -0.755 6.728 41.108", "Si 6.038 9.318 37.501", "Pt -2.739 3.463 39.058", "Pt 0.606 2.972 42.001", "Pt -5.290 8.627 42.569", "Pt -0.483 1.854 39.667", "Si -0.611 4.237 40.066", "Si 1.564 1.822 38.108", "Si -7.222 8.011 41.266", "Si 2.033 13.358 37.536", "Pt -6.547 7.315 39.065", "Pt -3.389 6.690 41.875", "Pt -1.451 4.789 42.484", "Si -4.453 7.938 39.997", "Si -2.215 5.683 38.151", "Si -3.489 4.249 41.149", "Pt 2.264 8.470 38.983", "Pt 5.771 8.152 41.946", "Pt -0.234 13.695 42.609", "Pt 4.494 6.758 39.697", "Si 4.357 9.133 40.195", "Si 6.459 7.060 38.195", "Si -2.095 13.064 41.233", "Pt -1.598 12.302 38.996", "Pt 1.892 11.986 41.955", "Pt 3.638 9.868 42.587", "Pt 0.654 10.643 39.713", "Si 0.496 13.011 40.188", "Si 2.595 11.126 38.342", "Si 1.773 9.237 41.227", "Si 1.165 4.891 43.258", "Pt -0.154 6.008 44.914", "Pt 3.211 5.586 47.955", "Pt -2.737 11.175 48.561", "Pt 1.944 4.250 45.627", "Si 1.220 4.907 49.340", "Si 1.852 6.658 46.273", "Si 3.841 4.803 44.258", "Si -4.641 10.587 47.260", "Pt -0.097 6.026 50.924", "Pt 1.828 4.101 51.614", "Si 1.853 6.643 52.270", "Si 3.778 4.718 50.268", "Si -2.737 8.671 43.203", "Pt -3.993 9.844 44.934", "Pt -0.635 9.436 47.956", "Pt 1.109 7.326 48.557", "Pt -1.909 8.081 45.610", "Si -2.631 8.755 49.337", "Si -2.002 10.489 46.275", "Si -0.016 8.648 44.250", "Si -0.800 6.741 47.256", "Pt -3.946 9.876 50.924", "Pt -2.021 7.951 51.614", "Si -1.996 10.492 52.270", "Si -0.071 8.567 50.268", "Si -1.404 2.366 43.216", "Pt -2.714 3.455 44.885", "Pt 0.645 3.017 47.959", "Pt -5.308 8.605 48.561", "Pt -0.613 1.698 45.609", "Si -1.346 2.341 49.339", "Si -0.722 4.101 46.263", "Si 1.294 2.256 44.241", "Si -7.219 8.039 47.262", "Pt -2.663 3.460 50.924", "Pt -0.738 1.535 51.614", "Si -0.713 4.076 52.270", "Si 1.212 2.151 50.268", "Si -5.297 6.191 43.237", "Pt -6.585 7.283 44.915", "Pt -3.208 6.861 47.957", "Pt -1.457 4.755 48.557", "Pt -4.468 5.541 45.592", "Si -5.197 6.188 49.341", "Si -4.574 7.943 46.271", "Si -2.571 6.098 44.188", "Si -3.363 4.194 47.247", "Pt -6.513 7.309 50.924", "Pt -4.588 5.385 51.614", "Si -4.563 7.926 52.270", "Si -2.638 6.001 50.268", "Si 3.737 7.454 43.221", "Pt 2.404 8.555 44.925", "Pt 5.777 8.159 47.954", "Pt -0.178 13.740 48.551", "Pt 4.525 6.826 45.604", "Si 3.786 7.479 49.333", "Si 4.422 9.238 46.248", "Si 6.399 7.413 44.230", "Si -2.083 13.161 47.250", "Pt 2.470 8.593 50.924", "Pt 4.395 6.668 51.614", "Si 4.420 9.209 52.270", "Si 6.345 7.284 50.268", "Si -0.152 11.267 43.215", "Pt -1.460 12.380 44.933", "Pt 1.931 12.009 47.949", "Pt 3.676 9.900 48.542", "Pt 0.671 10.666 45.599", "Si -0.060 11.325 49.337", "Si 0.550 13.070 46.258", "Si 2.553 11.247 44.225", "Si 1.770 9.313 47.250", "Pt -1.380 12.442 50.924", "Pt 0.545 10.517 51.614", "Si 0.570 13.059 52.270", "Si 2.495 11.134 50.268"], "doped": ["Si 7.388 7.701 7.763", "Si 0.037 1.927 9.049", "Si -5.741 5.774 10.408", "Si -5.776 7.698 11.767", "Si 3.849 11.545 13.127", "Si -3.845 5.770 14.488", "Si -1.919 1.918 15.848", "Si -1.917 3.842 17.209", "Si -0.311 3.851 7.763", "Si 0.037 5.776 9.049", "Si -5.741 9.623 10.408", "Si 1.923 3.848 11.767", "Si -3.850 7.695 13.127", "Si -3.845 9.620 14.488", "Si -1.919 5.768 15.848", "Si -1.917 7.692 17.209", "Si 3.539 11.551 7.763", "Si -3.813 5.776 9.049", "Si -1.892 1.924 10.408", "Si -1.926 3.848 11.767", "Si 7.698 7.695 13.127", "Si 0.005 1.920 14.488", "Si -5.769 5.768 15.848", "Si -5.767 7.692 17.209", "Si -4.161 7.701 7.763", "Si -3.813 9.626 9.049", "Si -1.892 5.773 10.408", "Si -1.926 7.698 11.767", "Si -0.001 3.846 13.127", "Si 0.005 5.770 14.488", "Si 1.930 1.918 15.848", "Si 1.932 3.842 17.209", "Si 3.538 3.851 7.763", "Si 3.886 5.776 9.049", "Si -1.892 9.623 10.408", "Si -1.926 11.547 11.767", "Si -0.001 7.695 13.127", "Si 0.005 9.620 14.488", "Si 1.930 5.768 15.849", "Si 1.932 7.692 17.209", "Si 3.538 7.701 7.763", "Si 3.886 9.626 9.049", "Si -1.892 13.473 10.408", "Si 5.773 7.698 11.767", "Si -0.001 11.545 13.127", "Si 0.005 13.469 14.488", "Si 1.930 9.617 15.848", "Si 1.932 11.541 17.209", "Si -0.311 7.701 7.763", "Si 0.037 9.626 9.049", "Si 1.958 5.773 10.408", "Si 1.923 7.698 11.767", "Si 3.849 3.846 13.127", "Si 3.854 5.770 14.488", "Si -1.919 9.617 15.848", "Si -1.917 11.541 17.209", "Si -0.311 11.551 7.763", "Si 0.037 13.476 9.049", "Si 1.958 9.623 10.408", "Si 1.923 11.547 11.767", "Si 3.849 7.695 13.127", "Si 3.854 9.620 14.488", "Si 5.780 5.768 15.848", "Si 5.782 7.692 17.209", "H 5.915 7.701 7.561", "H -7.444 7.701 6.390", "H 0.256 3.851 6.390", "H -1.784 3.851 7.560", "H -3.594 3.851 6.390", "H 2.065 11.551 7.560", "H -3.594 7.701 6.390", "H -5.634 7.701 7.560", "H 2.065 3.851 7.560", "H -3.594 11.551 6.390", "H 4.105 7.701 6.390", "H 2.065 7.701 7.560", "H 0.256 7.701 6.390", "H -1.784 7.701 7.560", "H 0.256 11.551 6.390", "H -1.784 11.551 7.560", "Si 0.008 -0.010 18.569", "Si 0.010 1.914 19.931", "Si -5.763 5.761 21.291", "Si -5.759 7.686 22.651", "Si -3.835 3.836 24.013", "Si -3.831 5.760 25.375", "Si -1.905 1.905 26.728", "Si -1.897 3.828 28.086", "Si 0.012 15.377 29.439", "Si 0.008 3.839 18.570", "Si 0.011 5.764 19.930", "Si 1.936 1.912 21.290", "Si 1.938 3.836 22.650", "Si -3.833 7.684 24.013", "Si -3.829 9.609 25.373", "Si -1.903 5.758 26.733", "Si -1.905 7.677 28.102", "Si 0.019 3.813 29.461", "Si -3.841 3.839 18.569", "Si -3.839 5.763 19.930", "Si -1.914 1.912 21.292", "Si -1.911 3.837 22.653", "Si 0.016 -0.017 24.011", "Si 0.019 1.907 25.370", "Si -5.757 5.756 26.734", "Si -5.755 7.683 28.091", "Si 3.876 11.514 29.435", "Si -3.842 7.689 18.570", "Si -3.839 9.614 19.930", "Si -1.914 5.761 21.290", "Si -1.911 7.685 22.650", "Si 0.016 3.835 24.013", "Si 0.020 5.760 25.374", "Si 1.946 1.906 26.730", "Si 1.945 3.823 28.100", "Si -3.834 7.665 29.458", "Si 3.858 3.840 18.569", "Si 3.860 5.764 19.930", "Si -1.914 9.612 21.291", "Si -1.912 11.537 22.651", "Si 0.014 7.683 24.011", "Si 0.011 9.606 25.371", "Si 1.941 5.756 26.744", "Si 1.941 7.688 28.099", "Si 3.874 3.829 29.458", "Si 3.858 7.690 18.570", "Si 3.860 9.614 19.931", "Si 5.786 5.762 21.290", "Si 5.787 7.685 22.653", "Si 0.012 11.534 24.013", "Si 0.015 13.458 25.375", "Si 1.936 9.604 26.728", "Si 1.944 11.524 28.088", "Si 3.866 7.698 29.463", "Si 0.008 7.690 18.570", "Si 0.011 9.614 19.930", "Si 1.936 5.762 21.291", "Si 1.938 7.686 22.651", "Si 3.863 3.834 24.011", "Si 3.860 5.756 25.374", "Si -1.907 9.605 26.741", "Si -1.903 11.536 28.097", "Si 0.021 7.684 29.467", "Si 0.008 11.539 18.570", "Si 0.011 13.464 19.930", "Si 1.936 9.612 21.291", "Si 1.937 11.536 22.653", "Si 3.862 7.683 24.013", "Si 3.865 9.608 25.372", "Si 5.786 5.757 26.731", "Si 5.783 7.681 28.089", "Si 0.026 11.540 29.456", "Si -0.006 1.878 30.822", "Si 1.959 13.440 32.199", "Si -5.668 7.669 33.542", "Si -3.822 3.987 34.891", "Si -3.678 5.899 36.251", "Si 0.027 5.743 30.811", "Si -5.765 9.560 32.136", "Si 1.934 3.772 33.477", "Si -3.725 7.800 34.920", "Si -3.187 9.675 36.296", "Si -3.842 5.717 30.801", "Si 5.793 9.593 32.242", "Si -1.869 3.840 33.586", "Si -7.581 7.624 34.885", "Si 0.235 1.926 36.111", "Si -3.821 9.593 30.809", "Si -1.917 5.711 32.140", "Si -1.883 7.623 33.478", "Si 0.089 3.922 34.930", "Si 0.640 5.816 36.291", "Si 3.868 5.769 30.806", "Si -1.897 9.599 32.177", "Si -1.939 11.567 33.494", "Si 0.011 7.633 34.863", "Si -0.739 9.509 36.110", "Si 3.885 9.623 30.839", "Si 5.802 5.776 32.147", "Si 5.825 7.644 33.600", "Si -0.111 11.502 34.970", "Si -0.013 13.433 36.336", "Si 0.025 9.622 30.820", "Si 1.954 5.746 32.176", "Si 1.931 7.723 33.503", "Si 3.842 3.758 34.844", "Si 3.081 5.603 36.115", "Si 0.041 13.472 30.815", "Si 1.954 9.655 32.184", "Si 1.883 11.546 33.621", "Si 3.826 7.463 34.880", "Bi 3.574 9.594 36.601", "Pt 0.097 6.263 38.622", "Pt 3.118 5.524 41.966", "Pt -2.793 11.164 42.589", "Pt 1.746 3.955 39.475", "Si 2.153 6.288 39.910", "Si 3.762 4.839 38.236", "Si -4.580 10.518 41.086", "Pt -3.790 10.083 38.628", "Pt -0.750 9.342 41.952", "Pt 1.056 7.322 42.598", "Pt -2.135 7.760 39.458", "Si -1.715 10.106 39.898", "Si -0.073 8.743 38.244", "Si -0.757 6.731 41.091", "Si 6.146 9.242 37.545", "Pt -2.765 3.486 39.079", "Pt 0.627 2.991 42.007", "Pt -5.285 8.631 42.577", "Pt -0.460 1.926 39.665", "Si -0.601 4.273 40.070", "Si 1.576 1.826 38.058", "Si -7.227 8.054 41.272", "Si 2.030 13.510 37.479", "Pt -6.567 7.365 39.076", "Pt -3.367 6.706 41.878", "Pt -1.446 4.794 42.496", "Si -4.452 7.948 40.013", "Si -2.208 5.675 38.110", "Si -3.464 4.244 41.200", "Pt 2.226 8.430 39.027", "Pt 5.772 8.164 41.932", "Pt -0.241 13.703 42.604", "Pt 4.518 6.759 39.662", "Si 4.344 9.130 40.193", "Si 6.527 6.966 38.145", "Si -2.112 13.072 41.237", "Pt -1.608 12.274 39.013", "Pt 1.906 12.016 41.954", "Pt 3.629 9.872 42.593", "Pt 0.674 10.680 39.736", "Si 0.450 13.060 40.207", "Si 2.578 11.503 38.628", "Si 1.763 9.216 41.242", "Si 1.172 4.908 43.268", "Pt -0.162 6.012 44.923", "Pt 3.213 5.592 47.957", "Pt -2.737 11.177 48.560", "Pt 1.943 4.258 45.634", "Si 1.221 4.911 49.341", "Si 1.849 6.665 46.275", "Si 3.835 4.809 44.257", "Si -4.640 10.591 47.261", "Pt -0.097 6.026 50.924", "Pt 1.828 4.101 51.614", "Si 1.853 6.643 52.271", "Si 3.778 4.718 50.268", "Si -2.729 8.688 43.208", "Pt -3.995 9.854 44.938", "Pt -0.632 9.443 47.958", "Pt 1.109 7.330 48.557", "Pt -1.912 8.089 45.621", "Si -2.630 8.758 49.336", "Si -2.002 10.497 46.277", "Si -0.025 8.656 44.257", "Si -0.801 6.744 47.260", "Pt -3.946 9.876 50.924", "Pt -2.021 7.951 51.614", "Si -1.996 10.492 52.271", "Si -0.071 8.567 50.268", "Si -1.398 2.374 43.212", "Pt -2.716 3.451 44.888", "Pt 0.648 3.021 47.959", "Pt -5.310 8.607 48.561", "Pt -0.609 1.704 45.601", "Si -1.345 2.341 49.339", "Si -0.726 4.103 46.266", "Si 1.300 2.268 44.243", "Si -7.221 8.044 47.260", "Pt -2.663 3.460 50.924", "Pt -0.738 1.535 51.614", "Si -0.713 4.076 52.271", "Si 1.212 2.151 50.268", "Si -5.288 6.213 43.235", "Pt -6.590 7.285 44.914", "Pt -3.209 6.863 47.959", "Pt -1.458 4.755 48.558", "Pt -4.467 5.546 45.586", "Si -5.198 6.189 49.340", "Si -4.575 7.947 46.271", "Si -2.568 6.112 44.194", "Si -3.364 4.197 47.246", "Pt -6.513 7.309 50.924", "Pt -4.588 5.385 51.614", "Si -4.563 7.926 52.271", "Si -2.638 6.001 50.268", "Si 3.728 7.461 43.214", "Pt 2.401 8.560 44.925", "Pt 5.777 8.164 47.949", "Pt -0.179 13.744 48.551", "Pt 4.522 6.830 45.599", "Si 3.789 7.483 49.334", "Si 4.417 9.241 46.250", "Si 6.394 7.422 44.227", "Si -2.085 13.168 47.250", "Pt 2.470 8.593 50.924", "Pt 4.395 6.668 51.614", "Si 4.420 9.209 52.271", "Si 6.345 7.284 50.268", "Si -0.147 11.284 43.214", "Pt -1.463 12.388 44.929", "Pt 1.929 12.013 47.944", "Pt 3.676 9.905 48.545", "Pt 0.666 10.672 45.597", "Si -0.057 11.330 49.338", "Si 0.546 13.077 46.258", "Si 2.551 11.253 44.228", "Si 1.770 9.320 47.250", "Pt -1.380 12.442 50.924", "Pt 0.545 10.517 51.614", "Si 0.570 13.059 52.271", "Si 2.495 11.134 50.268"]}, "notes_on_the_results": {"warnings": ["In r²SCAN the Fermi level of the clean cell lies at or past a band edge of Si. Carriers then limit the shift, which depends on the method's gap and the slab's thickness.", "In r²SCAN a site about halfway to the interior of Si differs from the like site there by −0.22 eV, so that reference depends on its depth or its neighbours."]}, "run_times": ["r²SCAN relaxation in our DFT code, 32 runs (313 to 314 atoms): 582 to 1,188 s each on 16 vCPUs (AMD EPYC).", "search of the dopant's sites with the learned potential PET-MAD (313 atoms): 2,223 s on 16 vCPUs (Intel Xeon).", "r²SCAN single point in our DFT code, 13 runs (2 to 313 atoms): 3 to 412 s each on 16 vCPUs (AMD EPYC).", "r²SCAN single point in our DFT code, 12 runs (313 atoms): 404 to 2,038 s each on 32 vCPUs (AMD EPYC).", "HSE06 single point in our DFT code, 12 runs (313 atoms): 331 to 682 s each on 60 vCPUs (AMD EPYC, Intel Xeon).", "r²SCAN band edges of a bulk crystal in our DFT code, 2 runs (2 atoms): 5 s each on 16 vCPUs (AMD EPYC).", "HSE06 band edges of a bulk crystal in our DFT code (2 atoms): 7 s on 16 vCPUs (AMD EPYC)."]}